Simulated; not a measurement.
{"formula": "La2Pt4AgAs3", "space_group": "P-4m2", "property": "relaxed structure and formation energy", "method": {"name": "r²SCAN", "program": "our DFT code", "known_error": "On compounds other than oxides and halides in our tests, it missed measured formation enthalpies by 0.06 eV per atom and volumes by 1.6% on average. Its competing phases and elements may have used any of our builds. Put on one zero, their energies agreed within 0.13 meV per atom in nine of ten, but about one magnetic run in fifty ended in another state."}, "notes": ["A learned potential took the relaxation's first steps, and DFT finished it. No distortion of lower symmetry was looked for, except any that an order of spins or orbitals brings, so the crystal may be unstable against one.", "The values with spin–orbit coupling rest on a further run, with no atom moved. All the others leave it out. In our tests on six compounds, our DFT code and VASP differed by 0.01 eV per atom on average in the coupling's effect on the formation energy.", "The hull is built from a list of measured and predicted phases of these elements, in the same method. Most of those were relaxed by a learned potential and then loosely by DFT, which in a few left the potential's cell as it was.", "In our tests the cohesive energies of 22 transition metals missed by 0.4 eV per atom on average, and a compound carries its elements' errors in proportion.", "The states at the Fermi level are averaged over about 0.1 eV.", "A label such as Pt1 counts that element's sites, in the structure's order.", "The formation energy is relative to double hcp La, fcc Pt, fcc Ag and black As (not its usual form).", "Our list of phases has no other structure of this formula, so none was compared."], "values": {"formation_energy_eV_per_atom": -0.901, "energy_above_hull_meV_per_atom": 127, "cohesive_energy_eV_per_atom": 5.11, "band_gap_eV": 0.0, "states_at_fermi_level_per_eV_per_atom": 0.49, "unenhanced_sommerfeld_coefficient_mJ_per_K2_per_mol_of_atoms": 1.15, "density_g_per_cm3": 11.52, "volume_Å3_per_atom": 20.04, "magnetic_order": "none", "formation_energy_with_spin_orbit_eV_per_atom": -0.878, "band_gap_with_spin_orbit_eV": 0.0, "states_at_fermi_level_with_spin_orbit_per_eV_per_atom": 0.44, "dimensions_of_bonding": 3, "is_polar": false, "nearest_neighbours_Å": {"Pt–As": 2.42, "Pt–Ag": 2.63, "La–Pt": 3.34}, "neighbours": {"La": "8 Pt (4 at 3.34 and 4 at 3.35 Å), 6 As (4 at 3.35 and 2 at 3.44 Å) and 2 Ag at 3.44 Å [1 more As at 3.79 Å]", "Pt1 and Pt2": "4 As at 2.56 Å, 4 Pt at 3.12 Å and 4 La at 3.34 Å [PtAs₄ tetrahedron, angles 105 to 119°]", "Pt3": "3 As (1 at 2.42 and 2 at 2.63 Å), 2 Ag at 2.63 Å and 4 La at 3.35 Å", "Ag": "4 Pt at 2.63 Å, 4 As at 3.12 Å and 4 La at 3.44 Å", "As1": "4 Pt at 2.63 Å, 4 Ag at 3.12 Å and 4 La at 3.44 Å", "As2": "5 Pt (1 at 2.42 and 4 at 2.56 Å) and 4 La at 3.35 Å"}, "lowest_mixture_of_other_formulas": [{"formula": "LaPtAs", "space_group": "P6_3/mmc", "share_of_atoms": 0.462, "formation_energy_eV_per_atom": -1.473, "structure_is_by_analogy": true}, {"formula": "La2Pt8As", "space_group": "Amm2", "share_of_atoms": 0.254, "formation_energy_eV_per_atom": -0.944, "structure_is_by_analogy": true}, {"formula": "PtAs2", "space_group": "Pa-3", "share_of_atoms": 0.185, "formation_energy_eV_per_atom": -0.592, "structure_is_from": "the Materials Project"}, {"formula": "Ag", "share_of_atoms": 0.1}], "energy_above_that_mixture_meV_per_atom": 127}, "structure": {"cell": {"a": 4.419, "c": 10.264}, "sites": [["La", "2g", 0, 0.5, 0.2434], ["Pt", "1a", 0, 0, 0], ["Pt", "1b", 0.5, 0.5, 0], ["Pt", "2g", 0, 0.5, 0.6385], ["Ag", "1c", 0.5, 0.5, 0.5], ["As", "1d", 0, 0, 0.5], ["As", "2g", 0, 0.5, 0.8739]], "relaxed_in": "r²SCAN", "before_relaxation": {"source": "a calculated one from the Alexandria database", "space_group": "P-4m2", "cell": {"a": 4.403, "c": 10.514}, "sites": [["La", "2g", 0, 0.5, 0.2442], ["Pt", "1a", 0, 0, 0], ["Pt", "1b", 0.5, 0.5, 0], ["Pt", "2g", 0, 0.5, 0.6428], ["Ag", "1c", 0.5, 0.5, 0.5], ["As", "1d", 0, 0, 0.5], ["As", "2g", 0, 0.5, 0.8732]]}}, "notes_on_the_results": {"notes": ["Through its 6 As, La shares faces with 2 La, edges with 2 La, 9 Pt and 2 Ag, and corners with 8 La (La–As–La 126 to 138°), 10 Pt and 4 Ag. Through their 4 As, Pt1 and Pt2 each share edges with 4 La and 4 Pt, and corners with 8 La and 8 Pt (Pt–As–Pt 119 to 120°). Through its 3 As, Pt3 shares edges with 5 La and 2 Ag, and corners with 2 La, 10 Pt (Pt–As–Pt 107 to 120°) and 4 Ag. Through its 4 As, Ag shares edges with 4 La, 4 Pt and 4 Ag, and corners with 8 La, 8 Pt and 4 Ag (Ag–As–Ag 180°).", "No lower state came from starting with parallel spins."]}, "run_times": {"relaxation_and_ground_state": ["The learned potential PET-MAD, first guess at the structure, which DFT may not use (10 atoms): 12 s on 4 vCPUs (Intel Xeon).", "Our DFT code, r²SCAN single point, 5 runs (10 atoms): from 12 s (192 k-points, light settings) to 31 s (432 k-points) on 4 vCPUs (Intel Xeon), summing to 2.0 min.", "Our DFT code, r²SCAN relaxation (10 atoms, 196 k-points, 7 steps): 30 s on 16 vCPUs (Intel Xeon).", "Our DFT code, r²SCAN single point with band energies (10 atoms, 256 k-points, bands at 115 k-points): 19 s on 16 vCPUs (Intel Xeon).", "Our DFT code, r²SCAN single point with density of states (10 atoms, 147 k-points, 1,176-point k-mesh for the density of states): 16 s on 16 vCPUs (Intel Xeon).", "Our DFT code, r²SCAN+SOC single point with density of states (10 atoms, 147 k-points, 1,176-point k-mesh for the density of states): 20 s on 16 vCPUs (AMD EPYC).", "Together these used 31 vCPU-minutes."]}}